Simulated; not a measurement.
{"fragment": "RhCl2", "formula": "RhCl2", "face": "Rh(100)", "about": "Part of a network of reactions for the thermal atomic layer deposition of Rh on itself. The slab was cut from the crystal at rev-vdW-DF2's lattice (a = 3.811 Å), and is 7.6 Å thick, with its lowest 60% of atoms held. In rev-vdW-DF2 its surface energy is 14% above that of the lowest face that was tried, (111). In rev-vdW-DF2's tests of this slab with Cl, CO and an adatom, a finer k-mesh than the energies' moved an energy of adsorption by up to 0.01 eV (0.6%), a wider cell (where the site was the same) by 0.007 eV (0.4%), and more held layers by 0.02 eV (1.1%), where the percentages are of those energies' mean size.", "method": "Plane-wave PAW DFT. rev-vdW-DF2 made the structures and vibrations, from starts that learned potentials proposed, and r²SCAN+rVV10, optB88-vdW and RPBE are single points on those structures. optB88-vdW is close kin to rev-vdW-DF2, so their agreement shows little, and RPBE has no dispersion, so it binds large fragments too weakly. A star marks what is adsorbed. Each fragment is alone in its cell on a clean face, where a film that grows is crowded and rough. Energies are electronic, with no zero-point energy unless they say so. The slab is Rh80, with its lowest 48 atoms held, in a cell of 1.16 nm² by 22.5 Å, with a dipole correction. Its k-mesh is 2×2 shifted for structures and 3×3 for energies, which are extrapolated from a Gaussian smearing of 0.2 eV. Each energy had a search for lower electronic states. rev-vdW-DF2's also tested for a magnet, and the other methods have spin only where it found one. Free molecules and solids were relaxed in rev-vdW-DF2 too, in cells and meshes of their own, and each method has one cutoff for them and the slab. Atoms count as bonded within 1.22 times the sum of their covalent radii plus 0.1 Å, and hollows of different stacking aren't told apart. Wavenumbers are with the slab held still, so by the reduced mass the stretch of a bond to one of its atoms is too low, by up to about half where that atom is much the lighter.", "search": "The learned potential PET-MAD relaxed 112 starts, which were made by docking it at random sites. It then tried 64 changes to the lowest. Another learned potential relaxed 144 more starts. DFT relaxed 3 of the proposed structures.", "known_errors": ["Against 9 binding energies of H, O and small molecules on Ru, Rh and Ir, derived from measurements, the mean absolute error was 0.33 eV (29% of the mean size) in rev-vdW-DF2, 0.49 (43%) in r²SCAN+rVV10, 0.33 (29%) in optB88-vdW and 0.29 (25%) in RPBE. In rev-vdW-DF2, all of them were too strong. RPBE's error is mostly that of NH₃ and two alkanes, which it binds too weakly or not at all. In rev-vdW-DF2, 7 differences between them of over 0.2 eV (0.61 on average) were 25% off, and 100% had the right sign. So rev-vdW-DF2 missed our pass mark (0.2 eV and 25%, with differences under 50% off and 85% right in sign). Trends between faces are barely tested. No measured case had a halogen, a precursor or a large ligand, or was on Mo or a compound.", "In all 26 whole reactions that were checked against tabulated enthalpies (of metal halides, carbonyls and RuO₄), all four methods put the way from the gaseous precursor to the film too far uphill, by a mean 1.6 to 1.9 eV a molecule (47% to 57% of the mean size). Their spread doesn't show this error, and how it's shared among the steps is unknown.", "A random 75 early fragments were searched again, about three times as hard and from another seed. In rev-vdW-DF2 that found a state over 0.1 eV lower (3% of a mean formation energy) in 6 of them, by at most 0.8 eV. The larger ones among them had had about 50 to 65 starts on PET-MAD, where later ones have 112."], "first_starts_that_became_something_else_on_PET-MAD": {"RhCl* + Cl*": 29, "Rh* + 2 Cl*": 11}, "formation_energy_eV": {"reaction": "Rh(solid) + 2 HCl(g) → RhCl2* + H2(g)", "rev-vdW-DF2": -1.86, "r²SCAN+rVV10": -2.29, "optB88-vdW": -1.98, "RPBE": -0.91, "range": "1.38 eV, 78% of their mean size (0.43 eV without RPBE)", "signs": "agree"}, "in_rev-vdW-DF2": {"bonded": "Rh to 2 Rh; Cl to 2 Rh (×2)", "bonds_to_the_slab_Å": {"Rh1–Rh(s)": [2.47, 2.47], "Cl2–Rh(s)": [2.46, 2.46], "Cl3–Rh(s)": [2.46, 2.46]}, "own_bonds_Å": {"Rh1–Cl2": 2.31, "Rh1–Cl3": 2.32}, "bader_charge_e": -0.53, "bader_charges_e": {"Rh1": 0.26, "Cl2": -0.4, "Cl3": -0.4}, "work_function_eV": {"clean": 5.37, "with_it": 5.09}, "d_band_centre_of_the_bonded_atoms_when_clean_eV": -1.7, "largest_move_of_a_slab_atom_Å": 0.11, "wavenumbers_cm-1": "64 103 123 146 169 182 199 258 273", "poses_and_their_eV_above_it_on_the_structures_mesh": [["Rh to 2 Rh; Cl to 2 Rh (×2)", 0.0], ["Rh to 4 Rh; Cl to 1 Rh (×2)", 0.03]], "structure_Å": "Rh1 0.00 0.00 2.05; Cl2 0.00 2.32 2.03; Cl3 0.00 -2.32 2.03; Rh(s) -1.45 0.00 0.04; Rh(s) 1.45 0.00 0.04; Rh(s) -1.41 2.73 0.06; Rh(s) 1.41 2.73 0.06; Rh(s) -1.41 -2.73 0.06; Rh(s) 1.41 -2.73 0.06"}, "run_times": ["a search for a fragment's poses with the learned potential PET-MAD (83 atoms): 572 s on 16 vCPUs (Intel Xeon).", "relaxations with a learned potential, and not DFT (83 atoms): 22 s on one shared H100.", "rev-vdW-DF2 relaxation of a slab, 4 runs (80 to 83 atoms): 67 to 628 s each on 16 vCPUs (AMD EPYC, Intel Xeon).", "rev-vdW-DF2 single point on a slab, with a search for lower electronic states, 4 runs (80 to 83 atoms): 26 to 1,101 s each on 16 vCPUs (AMD EPYC, Intel Xeon).", "r²SCAN+rVV10 single point on a slab, with a search for lower electronic states, 2 runs (80 to 83 atoms): 309 to 627 s each on 16 vCPUs (Intel Xeon).", "optB88-vdW single point on a slab, with a search for lower electronic states, 2 runs (80 to 83 atoms): 64 to 98 s each on 16 vCPUs (Intel Xeon).", "RPBE single point on a slab, with a search for lower electronic states, 2 runs (80 to 83 atoms): 41 to 66 s each on 16 vCPUs (AMD EPYC, Intel Xeon).", "rev-vdW-DF2 force constants of an adsorbate by finite differences in the DFT code (83 atoms): 411 s on 16 vCPUs (AMD EPYC)."]}